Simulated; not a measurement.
{"material": "amorphous Sb₂Te₃", "nominal_atomic_percent": {"Sb": 40.0, "Te": 60.0}, "how_its_cells_were_made": "A learned potential (a NEP) cooled 6 melts of about 100 atoms (starting temperature 1200 K) at 2.1 to 6.3 K/ps, under 0.3 GPa, and another, PET-MAD, annealed them. VASP, in r²SCAN+rVV10 without spin, then relaxed each glass's atoms and volume at 0 K. The melts were cooled under a load, which was chosen to bring six trial glasses near their measured densities. So fast a quench leaves more disorder than a real glass has, and the composition may really crystallise or unmix.", "remarks": ["Some of these results are doubtful; see the notes after them."], "cells": 5, "density": {"method": "The volume that VASP's r²SCAN+rVV10 gave after the learned potential's quench.", "known_error": "It was about 4% under the measured density in 32 chalcogenide glasses and films.", "g_per_cm3": 5.85}, "thermal_conductivity": {"method": "Calculated by the harmonic theory of Allen and Feldman, in r²SCAN+rVV10 without spin, by our plane-wave PAW DFT code. That relaxed each cell's atoms again at its volume, to 0.003 eV/Å, and found its force constants by perturbation theory, at 300 eV and Γ. They were interpolated to 4×4×4 wavevectors, with the long-ranged forces of the Born charges. Those forces are left out in cells 1, 3 and 5, where the filled and empty levels at that k-point, which may be a defect's, lie within 0.5 eV, and the levels there are smeared by 0.05 eV. A mode's diffusivity sums its couplings to the others by the heat flux, and we gave that sum's delta function a Gaussian's standard deviation of 0.26 to 0.27 meV, which is four spacings of the lower half of the modes. The modes have Bose–Einstein statistics, and the structure is frozen at every temperature. Anharmonicity, the long free paths of sound waves, any electrons' heat and a film's interfaces are left out.", "known_error": "It usually reads low, and it failed its check on changes. For about 35 chalcogenide glasses and films at room temperature, it gave a median of about 0.75 of the measured value, and 0.6 to 1.15 for eight in ten. Most bulk selenides read about 0.7, as did Ge₂Sb₂Te₅, the best-measured film, while one laboratory's films and two Te-rich glasses mostly read high. It followed the changes among bulk Ge–Ga–Se glasses, but among like tellurides it did worse than assuming none. Other temperatures are unchecked, and many such glasses soften or crystallise below 600 K.", "numerical_tests": "In tests on about ten chalcogenide cells, another k-point moved the value at 300 K by up to 4%, and the recommended 500 eV by about 1% at most. Leaving out the Born charges' forces lowered it by 2 to 6%. VASP's force constants, with our own sum, gave 7% more in one cell. Twice the atoms moved GeSe₂'s by −1 ± 3%.", "cautions": ["Some of these results are doubtful; see the notes after them."], "at_300_k_w_per_m_k": 0.164, "its_standard_error_over_the_cells": 0.003, "by_cell_at_300_k_w_per_m_k": {"1": 0.159, "2": 0.159, "3": 0.157, "4": 0.171, "5": 0.172}, "thermal_diffusivity_at_300_k_mm2_per_s": 0.143, "by_temperature_w_per_m_k": {"100 K": 0.152, "150 K": 0.159, "200 K": 0.162, "250 K": 0.163, "300 K": 0.164, "400 K": 0.164, "500 K": 0.165, "600 K": 0.165}, "notes_on_the_results": {"cautions": ["In cells 1 and 2, some interpolated modes away from Γ are imaginary, and are left out."]}}, "minimum_thermal_conductivity": {"method": "Cahill and Pohl's formula, for comparison, with the speeds of sound from Voigt's averages of VASP's r²SCAN+rVV10 elastic constants. For those a learned potential proposed how the ions follow a strain.", "known_error": "It reads high. For about 35 chalcogenides, the value at 300 K was a median 1.3 times the measured one, and 1.1 to 2.1 for eight in ten. Such cells' Young's moduli average about 14% under the measured ones, so the speeds are probably a little low.", "longitudinal_and_transverse_speeds_km_per_s": [2.18, 1.12], "at_300_k_w_per_m_k": 0.22, "at_high_temperature_w_per_m_k": 0.23}, "thermodynamics": {"method": "Our harmonic sums over the same r²SCAN+rVV10 modes of our DFT code, at constant volume.", "known_error": "They weren't checked against measurements. They leave out anharmonicity, expansion, the glass transition and the configurational entropy.", "heat_capacity_j_per_g_k": {"100 K": 0.169, "150 K": 0.184, "200 K": 0.19, "250 K": 0.193, "300 K": 0.195, "400 K": 0.197, "500 K": 0.197, "600 K": 0.198}, "vibrational_entropy_at_300_k_j_per_k_and_mole_of_atoms": 50.9, "zero_point_energy_mev_per_atom": 16.6}, "vibrations": {"method": "Our sums over the same harmonic r²SCAN+rVV10 modes and Allen–Feldman diffusivities of our DFT code, with the cells pooled. A participation ratio is 1 where all atoms share a mode's energy equally.", "known_error": "They weren't checked against measurements. In four cells of various glasses, VASP's wavenumbers agreed within about 5 cm⁻¹ (root mean square). So small a cell describes the lowest band poorly, and overstates a localised mode's participation ratio.", "columns": ["per cent of the modes", "their mean diffusivity in mm²/s", "per cent of the conductivity at 300 K", "their mean participation ratio at Γ", "per cent of the infrared intensity at Γ, by the Born charges of cells 2 and 4"], "by_wavenumber_per_cm": {"0 to 20": [4.0, 0.487, 13.9, 0.44, 0.8], "20 to 40": [13.5, 0.272, 26.1, 0.52, 6.7], "40 to 60": [17.4, 0.187, 22.9, 0.51, 8.9], "60 to 80": [14.9, 0.135, 14.1, 0.44, 13.8], "80 to 100": [10.3, 0.09, 6.5, 0.29, 18.1], "100 to 120": [8.3, 0.072, 4.2, 0.21, 20.8], "120 to 140": [9.6, 0.082, 5.5, 0.29, 16.3], "140 to 160": [13.2, 0.056, 5.1, 0.29, 10.6], "160 to 180": [8.8, 0.03, 1.8, 0.18, 4.0]}}, "notes_on_the_results": {"remarks": ["5 of the 6 melts showed Bragg peaks at first, and ended amorphous only when cooled again, faster.", "1 of the 6 melts ended with crystallites or stacked layers, and is left out."]}, "run_times": ["melt and quench on a learned NEP in LAMMPS, and an anneal on PET-MAD-S 1.6, 6 runs (100 atoms): 765 to 897 s each on 4 vCPUs (Intel Xeon).", "r²SCAN+rVV10 relaxation, perturbation theory and Allen–Feldman sums in our DFT code, 3 runs (100 atoms): 2,926 to 3,586 s each on 16 vCPUs (AMD EPYC).", "r²SCAN+rVV10 relaxation, perturbation theory with a field and Allen–Feldman sums in our DFT code, 2 runs (100 atoms): 3,405 to 3,832 s each on 16 vCPUs (AMD EPYC)."]}